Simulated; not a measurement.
{"formula": "YHf2Co9", "space_group": "R-3m", "property": "orbital make-up of the electronic states", "method": {"name": "r²SCAN, with Löwdin's projections of the states", "program": "our DFT code", "known_error": "In our tests on 61 crystals, our DFT code and VASP agreed within 0.05 eV on a centre and 1 point on a share nine times in ten, but another choice of orbitals often changes a share by 10 to 60% of itself, and typically moves a centre by 0.1 eV, or by 0.3 for an early metal's d and 0.7 for a metal's p."}, "notes": ["Our DFT code projects the states on free atoms' orbitals, made orthogonal by Löwdin's method, and our own script averages over energy, so counts and shares are approximate.", "A shell's centre is the mean energy of the middle 80% of its filled states, over all its element's atoms, and its marks are the means around their 10% and 90% points. Its count includes its share of the bonds, so a formally empty shell has one too.", "Energies are from the Fermi level, and states are counted down to −12 eV, or −17 for Y 4d and Hf 5d. A shell may have gaps between its marks, so its centre is a mean and needn't be a level. Weight in a distant band can pull a mark far out, and the centre too.", "Densities of states are of both spins, and are converged to about 5%, except beside narrow peaks and in dips. Those at the Fermi level are averaged over about 0.1 eV, so beside a steep edge they take in its tail.", "The rest of the states lies in shells that aren't named, such as most elements' outer s, or in no orbital, as between the atoms. Most metals' empty p shells aren't projected on, so their neighbours' counts and shares take in part of that weight.", "The d shell of Y is wide enough to take in part of the neighbours' states, so its weight in the filled states and at the Fermi level can be too high.", "These states are calculated without spin–orbit coupling, which would split Hf 5d.", "The remaining notes are on the crystal's structure and ground state.", "r²SCAN puts the magnetic metals Cr, Fe and Co too low in energy beside many of their compounds, so one that has been made can seem unstable, most of all where that element is among its competing phases.", "r²SCAN can give a metal moments that are too large, or that the real one lacks, and can choose the wrong order."], "values": {"filled_shells": {"Y 4d": {"electrons_per_atom": 2.4, "centre_eV": -2.83, "lower_mark_eV": -5.2, "upper_mark_eV": -0.6}, "Hf 5d": {"electrons_per_atom": 3.2, "centre_eV": -2.78, "lower_mark_eV": -5.0, "upper_mark_eV": -0.7}, "Co 3d": {"electrons_per_atom": 7.8, "centre_eV": -2.61, "lower_mark_eV": -4.4, "upper_mark_eV": -0.9}}, "states_at_the_fermi_level_per_eV_per_atom": 1.09, "mean_states_per_eV_per_atom_in_ranges_from_the_fermi_level": {"−1.5 to 0 eV": 0.91, "−0.3 to 0 eV": 1.14, "0 to 0.3 eV": 0.99, "0 to 1.5 eV": 1.08}, "shares_at_the_fermi_level_percent": {"Co 3d": 79, "Hf 5d": 9, "Y 4d": 4, "the rest": 9}, "states_at_the_fermi_level_per_eV_per_atom_of_its_element": {"Y 4d": 0.48, "Hf 5d": 0.56, "Co 3d": 1.14}}, "structure": {"cell": {"a": 4.883, "c": 23.645}, "sites": [["Y", "3a", 0, 0, 0], ["Hf", "6c", 0, 0, 0.1417], ["Co", "3b", 0, 0, 0.5], ["Co", "6c", 0, 0, 0.3308], ["Co", "18h", 0.1672, 0.8328, 0.2487]], "relaxed_in": "r²SCAN", "starting_structure": "a calculated one from the Alexandria database"}, "ground_state": {"method": "r²SCAN", "program": "our DFT code", "energy_above_hull_meV_per_atom": 30, "magnetic_order": "ferromagnetic"}, "notes_on_the_results": {"notes": ["Within 1.5 eV of the Fermi level the density of states, per eV and atom and averaged over about 0.1 eV, is highest (1.44) at the lower end of that range. Within 1.5 eV of the Fermi level it is lowest (0.64) at −0.80 eV."]}, "run_times": {"this_property": ["Our DFT code, r²SCAN single point with density of states (12 atoms, 9×9×9 k-mesh, 16×16×16 k-mesh for the density of states, spin-polarised): 1.9 min on 16 vCPUs (AMD EPYC)."]}}